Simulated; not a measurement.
{"formula": "La6InGa", "space_group": "P4/mmm", "property": "orbital make-up of the electronic states", "method": {"name": "r²SCAN, with Löwdin's projections of the states", "program": "our DFT code", "known_error": "In our tests on 61 crystals, our DFT code and VASP agreed within 0.05 eV on a centre and 1 point on a share nine times in ten, but another choice of orbitals often changes a share by 10 to 60% of itself, and typically moves a centre by 0.1 eV, or by 0.3 for an early metal's d and 0.7 for a metal's p."}, "notes": ["Our DFT code projects the states on free atoms' orbitals, made orthogonal by Löwdin's method, and our own script averages over energy, so counts and shares are approximate.", "A shell's centre is the mean energy of the middle 80% of its filled states, over all its element's atoms, and its marks are the means around their 10% and 90% points. Its count includes its share of the bonds, so a formally empty shell has one too.", "Energies are from the Fermi level, and states are counted down to −12 eV, or −17 for La 5d, In 5s, In 5p, Ga 4s and Ga 4p. A shell may have gaps between its marks, so its centre is a mean and needn't be a level. Weight in a distant band can pull a mark far out, and the centre too.", "Densities of states are of both spins, and are converged to about 5%, except beside narrow peaks and in dips. Those at the Fermi level are averaged over about 0.1 eV, so beside a steep edge they take in its tail.", "The rest of the states lies in shells that aren't named, such as most elements' outer s, or in no orbital, as between the atoms. Most metals' empty p shells aren't projected on, so their neighbours' counts and shares take in part of that weight.", "The d shell of La is wide enough to take in part of the neighbours' states, so its weight in the filled states and at the Fermi level can be too high.", "The f shell of La is empty in the free atom, so its count is mixed in from other states, and its weight in the filled states and at the Fermi level depends much on the projection.", "These states are calculated without spin–orbit coupling, which would split In 5p."], "caution": "The crystal's structure or ground state is in some doubt; see the notes after the results.", "structure": {"cell": {"a": 5.012, "c": 10.008}, "sites": [["La", "1a", 0, 0, 0], ["La", "1b", 0, 0, 0.5], ["La", "4i", 0, 0.5, 0.2574], ["In", "1c", 0.5, 0.5, 0], ["Ga", "1d", 0.5, 0.5, 0.5]], "relaxed_in": "r²SCAN", "starting_structure": "a calculated one from the Alexandria database"}, "values": {"filled_shells": {"La 5d": {"electrons_per_atom": 2.3, "centre_eV": -1.06, "lower_mark_eV": -3.4, "upper_mark_eV": -0.2}, "La 4f": {"electrons_per_atom": 0.1, "centre_eV": -0.76, "lower_mark_eV": -2.2, "upper_mark_eV": -0.1}, "In 5s": {"electrons_per_atom": 1.2, "centre_eV": -5.17, "lower_mark_eV": -5.5, "upper_mark_eV": -4.5}, "In 5p": {"electrons_per_atom": 2.1, "centre_eV": -1.21, "lower_mark_eV": -2.0, "upper_mark_eV": -0.4}, "Ga 4s": {"electrons_per_atom": 1.2, "centre_eV": -5.63, "lower_mark_eV": -5.9, "upper_mark_eV": -4.9}, "Ga 4p": {"electrons_per_atom": 2.1, "centre_eV": -1.18, "lower_mark_eV": -2.0, "upper_mark_eV": -0.4}}, "states_at_the_fermi_level_per_eV_per_atom": 1.29, "mean_states_per_eV_per_atom_in_ranges_from_the_fermi_level": {"−1.5 to 0 eV": 1.27, "−0.3 to 0 eV": 1.07, "0 to 0.3 eV": 1.27, "0 to 1.5 eV": 1.38}, "shares_at_the_fermi_level_percent": {"La 5d": 73, "La 4f": 8, "Ga 4p": 6, "In 5p": 6, "the rest": 6}, "states_at_the_fermi_level_per_eV_per_atom_of_its_element": {"La 5d": 1.26, "La 4f": 0.14, "In 5s": 0.008, "In 5p": 0.64, "Ga 4s": 0.008, "Ga 4p": 0.67}}, "ground_state": {"method": "r²SCAN", "program": "our DFT code", "energy_above_hull_meV_per_atom": 41, "magnetic_order": "ferromagnetic", "kind_of_order_is_decided_in_this_method": false}, "notes_on_the_results": {"notes": ["Within 1.5 eV of the Fermi level the density of states, per eV and atom and averaged over about 0.1 eV, is highest (2.03) at +1.15 eV. Within 1.5 eV of the Fermi level it is lowest (0.87) at −0.30 eV.", "The remaining notes are on the crystal's structure and ground state.", "The magnetic order is undecided, since the lowest states are too close to rank with confidence. DFT often gives a metal weak moments that the real one lacks, so this one's may not be real."]}, "run_times": {"this_property": ["Our DFT code, r²SCAN single point with density of states, 2 runs (8 atoms, 1,183-point k-mesh for the density of states, spin-polarised): 40 s (196 k-points) and 69 s (726 k-points) on 16 vCPUs (AMD EPYC)."]}}